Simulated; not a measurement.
{"formula": "LiTlTcF6", "space_group": "P-31c", "property": "altermagnetism and spin splitting", "method": {"name": "r²SCAN", "program": "dft", "known_error": "Its classing of a given order agreed with a second analysis for all 137 antiferromagnets in our tests, so it is as sure as the calculated order and structure."}, "notes": ["These values belong to the calculated collinear order, which may well not be the real one, and another order would have others.", "The values leave out spin–orbit coupling.", "The remaining notes are on the crystal's structure and ground state.", "r²SCAN can choose the wrong magnetic order, or give one to a crystal that really has none."], "caution": "The crystal's structure or ground state is in some doubt; see the notes after the results.", "structure": {"cell": {"a": 5.264, "c": 12.287}, "sites": [["Li", "2c", "1/3", "2/3", 0.25], ["Tl", "2b", 0, 0, 0], ["Tc", "2d", "2/3", "1/3", 0.25], ["F", "12i", 0.014, 0.3747, 0.6616]], "relaxed_in": "r²SCAN", "starting_structure": "a calculated one from the Alexandria database"}, "values": {"is_altermagnet": false, "largest_spin_moment_within_a_sphere_μB": 1.74}, "ground_state": {"method": "r²SCAN", "program": "dft", "energy_above_hull_meV_per_atom": 27, "magnetic_order": "antiferromagnetic", "kind_of_order_is_decided_in_this_method": false}, "notes_on_the_results": {"notes": ["In the calculated order, spins are parallel out to 5.26 Å, and opposed in all of the Tc–Tc pairs at 6.85 Å and in all at 8.64 Å. The real crystal's pattern can be another.", "It isn't an altermagnet, since an inversion takes one spin's atoms to the other's, which makes the two spins' bands the same at every k-point. None of the orders that were searched is one.", "The remaining notes are on the crystal's structure and ground state.", "The magnetic order is undecided, since the lowest states are too close to rank with confidence.", "The gap depends on the order: in r²SCAN and on the same k-points, another state, with a net moment of 3.0 μB per formula unit, has a gap that is 0.16 eV narrower.", "Without a U, the gap in r²SCAN of a compound with moments on an open d shell can be several times too narrow."]}}